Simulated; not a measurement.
{"formula": "PaOsPO", "space_group": "P4/nmm", "property": "electric field gradients and quadrupole couplings", "method": {"name": "r²SCAN", "program": "dft", "known_error": "These runs use's own PAW data, which differ from the ground state's."}, "notes": ["The gradients are for atoms at rest. Vzz is the tensor's principal value of largest size. A coupling is the size of eQVzz/h, for the isotope's tabulated quadrupole moment Q (Stone, IAEA, INDC(NDS)-0833, 2021).", "Spin–orbit coupling is left out, which can move the gradients at and beside Pa and Os. In our tests it moved some heavy elements' by next to nothing, and Bi's in Bi₂Se₃ by over half.", "We haven't compared a gradient at Os with measurement, so the known error doesn't cover it.", "The remaining notes are on the crystal's structure and ground state.", "Few compounds of Pa have been made, so a missing competing phase is likelier than usual."], "caution": "The crystal's structure or ground state is in some doubt; see the notes after the results.", "structure": {"origin_choice": 2, "cell": {"a": 3.966, "c": 7.681}, "sites": [["Pa", "2c", 0.25, 0.25, 0.3301], ["Os", "2a", 0.75, 0.25, 0], ["P", "2c", 0.25, 0.25, 0.8384], ["O", "2b", 0.75, 0.25, 0.5]], "relaxed_in": "r²SCAN", "starting_structure": "a calculated one from the Alexandria database"}, "values": {"sites": {"Pa": {"Vzz_1e21_V_per_m2": null}, "Os": {"Vzz_1e21_V_per_m2": 2.77, "asymmetry": 0.0, "Vzz_axis": "along c", "isotope": "189Os", "quadrupole_coupling_size_MHz": 57.5, "highest_NQR_line_MHz": 28.8}, "P": {"Vzz_1e21_V_per_m2": -3.55, "asymmetry": 0.0}, "O": {"Vzz_1e21_V_per_m2": -0.22, "asymmetry": 0.0, "isotope": "17O", "quadrupole_coupling_size_MHz": 0.137, "highest_NQR_line_MHz": 0.041}}}, "ground_state": {"method": "r²SCAN", "program": "dft", "energy_above_hull_meV_per_atom": 0, "magnetic_order": "none"}, "notes_on_the_results": {"notes": ["In 10²¹ V/m², Vzz comes out as −2.58 (asymmetry 0.00) at Pa. That isn't given as a value, since the f shell may be partly filled, and this calculation can't be relied on for which of its orbitals are filled.", "By Löwdin's projections in the DFT code, Os's d orbitals hold 7.13 electrons, and dxy + dx²−y² − (dxz + dyz)/2 − dz² is −0.05, with z along the axis of Vzz. These counts move charge from anions to cations, so they compare only between sites with like neighbours, and to about 0.03 electron. A positive imbalance makes Vzz more positive, but uneven p orbitals, which aren't counted, often outweigh it.", "The remaining notes are on the crystal's structure and ground state.", "In r²SCAN, a gap as narrow as this crystal's is often half the real one, or less.", "Spin–orbit coupling takes the ground state's density of states at the Fermi level from 0.00 to 0.08 per eV per atom."]}, "run_times": {"this_property": ["r²SCAN single point with electric field gradients (8 atoms, 3,150 k-points): 87 s on 4 vCPUs (Intel Xeon).", "r²SCAN single point with electric field gradients on a coarser k-mesh as a check (8 atoms, 1,536 k-points): 2.0 min on 4 vCPUs (Intel Xeon).", "r²SCAN single point (8 atoms, 810 k-points): 47 s on 4 vCPUs (Intel Xeon).", "Together these used 17 vCPU-minutes."]}}